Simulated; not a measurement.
{"series": "Al(CH3)Cl* → AlCl* + CH3* on RhAl(110)", "what_changes": "the layer that covers the face", "about": "These values are gathered from the members' own records, and the series may have further members that aren't given here. A pair of members is compared in the methods that have both. The methods disagree on it if two put it in opposite orders, each by more than any stated margin, and it's otherwise too close to tell if one is within that margin. Signs are counted likewise. A percentage is null where the mean size is within the margin. Agreement between methods doesn't show that they're right.", "quantities": [{"quantity": "the top above the reactants, in eV", "methods_and_checks": ["Plane-wave PAW DFT. rev-vdW-DF2 made the structures and vibrations, from starts that learned potentials proposed, and r²SCAN+rVV10, optB88-vdW and RPBE are single points on those structures. optB88-vdW is close kin to rev-vdW-DF2, so their agreement shows little. RPBE has no dispersion, so it binds large fragments too weakly, to the slab and to each other. A star marks what is adsorbed. Energies are electronic, with no zero-point energy unless they say so. PET-MAD ran with D3 dispersion. A covered cell keeps its whole layer, and no barrier to getting through that is counted. Against 15 barriers of small molecules on Ru, Rh, Ir and NiAl, derived from measurements (three are those of functionals that match molecular beams, one of them RPBE), the mean absolute error was 0.41 eV (46% of the mean size) in rev-vdW-DF2, 0.50 (55%) in r²SCAN+rVV10, 0.35 (39%) in optB88-vdW and 0.16 (18%) in RPBE. On average rev-vdW-DF2 put the 7 from the gas 0.56 eV (77%) too low, the 5 splittings on the surface 0.29 eV (31%) too low and the 3 recombinations 0.28 eV (22%) too high. In rev-vdW-DF2, 29 differences between them of over 0.2 eV (0.87 on average) were 58% off, and 86% had the right sign. So rev-vdW-DF2 missed our pass mark (0.2 eV and 25%, with differences under 50% off and 85% right in sign). RPBE met it. Trends between faces are barely tested. No measured case had a halogen, a precursor or a large ligand, or was on Mo or a silicide. That check is of clean faces. Among spectators only two values were checked, water's binding among O on Ru and CO's barrier to burning among O on Rh (with 0.44 of a layer, against the measured 0.5), and the mean absolute error was 0.18 eV (20% of the mean size) in rev-vdW-DF2, 0.33 (37%) in r²SCAN+rVV10, 0.18 (21%) in optB88-vdW and 0.27 (30%) in RPBE. These are too few for a pass."], "members": [{"member": "none", "rev-vdW-DF2": 0.42, "r²SCAN+rVV10": 0.35, "optB88-vdW": 0.5, "RPBE": 0.5}, {"member": "Al(CH3)*, 6 in the cell, or 5.9 a nm²", "note": "On the lowest proposed path DFT couldn't converge this step's saddle, so the barrier is only an estimate, which may be too high or too low. Its own record lists doubts. ", "rev-vdW-DF2": 3.5, "r²SCAN+rVV10": 3.75, "optB88-vdW": 3.58, "RPBE": 3.5}], "agreement": {"margin": 0.05, "all methods but RPBE": {"on_each_member's_sign": {"agree": 2, "disagree": 0}, "on_each_pair's_order": {"agree": 1, "disagree": 0}}, "all methods": {"on_each_member's_sign": {"agree": 2, "disagree": 0}, "on_each_pair's_order": {"agree": 1, "disagree": 0}}, "r²SCAN+rVV10 against rev-vdW-DF2": {"on_each_member's_sign": {"agree": 2, "disagree": 0}, "on_each_pair's_order": {"agree": 1, "disagree": 0}, "mean_difference": 0.09, "mean_absolute_difference_as_percent_of_the_mean_size": 8.2, "mean_absolute_difference_in_changes_between_members_as_percent_of_their_mean_size": 10.4}, "optB88-vdW against rev-vdW-DF2": {"on_each_member's_sign": {"agree": 2, "disagree": 0}, "on_each_pair's_order": {"agree": 1, "disagree": 0}, "mean_difference": 0.08, "mean_absolute_difference_as_percent_of_the_mean_size": 4.1, "mean_absolute_difference_in_changes_between_members_as_percent_of_their_mean_size": 0.0}, "RPBE against rev-vdW-DF2": {"on_each_member's_sign": {"agree": 2, "disagree": 0}, "on_each_pair's_order": {"agree": 1, "disagree": 0}, "mean_difference": 0.04, "mean_absolute_difference_as_percent_of_the_mean_size": 2.0, "mean_absolute_difference_in_changes_between_members_as_percent_of_their_mean_size": 2.6}}}]}